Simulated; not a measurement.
{"formula": "MnAu3In", "space_group": "P2_1/m", "property": "magnetic ground state among collinear orders", "method": {"name": "r²SCAN", "program": "dft", "known_error": "On metals of V to Ni other than oxides and halides in our tests, it told rightly whether a magnet has a net moment or is an antiferromagnet in 82 of 96, made strong magnets' net moments 14% too large on average, and gave moments to 13 of 22 that have no magnetic order. Its competing phases and elements may have used any of our builds. Put on one zero, their energies agreed within 0.13 meV per atom in nine of ten, but about one magnetic run in fifty ended in another state."}, "notes": ["The moments are spins alone, and a site's is that within a sphere whose radius is about 0.4 of its atom's shortest bond.", "A label such as Au1 counts that element's sites, in the structure's order.", "The values with spin–orbit coupling rest on a further run, with no atom moved and the spins started along c. All the others leave it out.", "Plain r²SCAN's moments in the antiferromagnetic metals that we tested were about right where the measured ones are large, but 1 to 2 μB too high where those are about 2 μB or less. Plain r²SCAN also gives moments, small or large, to many metals that have no magnetic order."], "caution": "Some of these results are doubtful; see the notes after them.", "values": {"magnetic_order": "antiferromagnetic", "kind_of_order_is_decided_in_this_method": true, "net_moment_μB_per_formula_unit": 0.0, "site_moments_μB": {"Mn": [4.16, -4.16], "Au1": [0.06, -0.06], "Au2": [0.04, -0.04], "Au3": [0.06, -0.06]}, "with_spin_orbit": {"sizes_of_spin_moments_μB": {"Mn": 4.16}}, "without_it_on_the_same_k_points": {"sizes_of_spin_moments_μB": {"Mn": 4.17}}, "list_of_orders": [{"order": "the ground state's order (spins opposed in none of the Mn–Mn pairs at 3.69 Å, none at 4.65 Å and all at 5.96 Å)", "energy_meV_per_magnetic_atom": -21}, {"order": "parallel spins", "energy_meV_per_magnetic_atom": 0}, {"order": "spins opposed in none of the Mn–Mn pairs at 3.69 Å, all at 4.65 Å and all at 5.96 Å", "energy_meV_per_magnetic_atom": 5.0}, {"order": "spins opposed in all of the Mn–Mn pairs at 3.69 Å, half at 4.65 Å and none at 5.96 Å", "energy_meV_per_magnetic_atom": 32}]}, "structure": {"cell": {"a": 5.956, "b": 3.69, "c": 8.728, "beta": 100.89}, "sites": [["Mn", "2e", 0.0404, 0.25, 0.2479], ["Au", "2e", 0.1606, 0.25, 0.5919], ["Au", "2e", 0.6473, 0.25, 0.6102], ["Au", "2e", 0.8091, 0.25, 0.9495], ["In", "2e", 0.5465, 0.25, 0.1878]], "relaxed_in": "r²SCAN", "starting_structure": "a calculated one from the Alexandria database"}, "ground_state": {"method": "r²SCAN", "program": "dft", "energy_above_hull_meV_per_atom": 79}, "notes_on_the_results": {"notes": ["By their coarse meshes of k-points, the list's energies can be several meV off.", "Spins are parallel out to 4.88 Å, and opposed in all of the Mn–Mn pairs at 5.96 Å and in all at 6.61 Å. The spins form alternating (100) layers, 5.8 Å apart.", "This is the lowest state found from 17 collinear starts. The list's distances and energies, per Mn, are from rougher runs with fewer k-points, on one structure close to the final one. With the two compared states relaxed and with the full k-points, this state lies 8.4 meV per Mn below parallel spins. The list leaves out further states, from +35 up."]}}